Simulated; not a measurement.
{"formula": "Ca4Mg3Ag", "space_group": "P4/mmm", "property": "orbital make-up of the electronic states", "method": {"name": "r²SCAN, with Löwdin's projections of the states", "program": "our DFT code", "known_error": "In our tests on 61 crystals, our DFT code and VASP agreed within 0.05 eV on a centre and 1 point on a share nine times in ten, but another choice of orbitals often changes a share by 10 to 60% of itself, and typically moves a centre by 0.1 eV, or by 0.3 for an early metal's d and 0.7 for a metal's p."}, "notes": ["Our DFT code projects the states on free atoms' orbitals, made orthogonal by Löwdin's method, and our own script averages over energy, so counts and shares are approximate.", "A shell's centre is the mean energy of the middle 80% of its filled states, over all its element's atoms, and its marks are the means around their 10% and 90% points. Its count includes its share of the bonds, so a formally empty shell has one too.", "Energies are from the Fermi level, and states are counted down to −12 eV. A shell may have gaps between its marks, so its centre is a mean and needn't be a level. Weight in a distant band can pull a mark far out, and the centre too.", "Densities of states are of both spins, and are converged to about 5%, except beside narrow peaks and in dips. Those at the Fermi level are averaged over about 0.1 eV, so beside a steep edge they take in its tail.", "The empty d shell of Ca is projected on for the shares, and not for the counts.", "The d shell of Ca is wide enough to take in part of the neighbours' states, so its weight at the Fermi level can be too high."], "caution": "Some of these results are doubtful; see the notes after them.", "structure": {"cell": {"a": 3.874, "c": 15.772}, "sites": [["Ca", "2g", 0, 0, 0.1291], ["Ca", "2g", 0, 0, 0.389], ["Mg", "1c", 0.5, 0.5, 0], ["Mg", "2h", 0.5, 0.5, 0.2574], ["Ag", "1d", 0.5, 0.5, 0.5]], "relaxed_in": "r²SCAN", "starting_structure": "a calculated one from the Alexandria database"}, "values": {"filled_shells": {"Ag 4d": {"electrons_per_atom": 9.9, "centre_eV": -4.8, "lower_mark_eV": -5.0, "upper_mark_eV": -4.6}}, "states_at_the_fermi_level_per_eV_per_atom": 0.79, "mean_states_per_eV_per_atom_in_ranges_from_the_fermi_level": {"−1.5 to 0 eV": 0.55, "−0.3 to 0 eV": 0.88, "0 to 0.3 eV": 0.67, "0 to 1.5 eV": 0.63}, "shares_at_the_fermi_level_percent": {"Ca 3d": 53, "the rest": 47}, "states_at_the_fermi_level_per_eV_per_atom_of_its_element": {"Ca 3d": 0.84, "Ag 4d": 0.026}}, "ground_state": {"method": "r²SCAN", "program": "our DFT code", "energy_above_hull_meV_per_atom": 42, "magnetic_order": "none"}, "repeats": [{"of": "the analysis of the shells", "report": ["Our own script projected VASP's r²SCAN states of our DFT code's structure on free atoms' orbitals, made orthogonal by Löwdin's method, so counts and shares are approximate.", "Filled states per atom, of the shells that this analysis covers, with their centre, and in brackets their mean energies around the 10% and the 90% mark: Ag 4d, 9.9 electrons at −4.80 eV (−4.98 to −4.59).", "Energies are from the Fermi level, and states are counted down to −12 eV. A shell may have gaps between its marks, and a little weight in a distant band can pull either one far out."]}, {"of": "the analysis of the Fermi level", "report": ["Our own script projected VASP's r²SCAN states of our DFT code's structure on free atoms' orbitals, made orthogonal by Löwdin's method, so counts and shares are approximate.", "States at the Fermi level, per eV and per atom of each element: Ca 3d 0.867 and Ag 4d 0.027. So the states there are 53% Ca 3d and 46% in other orbitals. The d shell of Ca is wide enough to take in part of its neighbours' states, so its share can be too high.", "All the states, of both spins, per eV and atom: 0.813 at the Fermi level. Below it they average 0.880 over 0.3 eV and 0.546 over 1.5 eV, and above it 0.663 and 0.624.", "Within 1.5 eV of the Fermi level, and averaged over about 0.1 eV, that density is highest (0.90) at −0.15 eV. It is lowest (0.34) at −1.45 eV."]}], "notes_on_the_results": {"notes": ["Within 1.5 eV of the Fermi level the density of states, per eV and atom and averaged over about 0.1 eV, is highest (0.89) at −0.15 eV. Within 1.5 eV of the Fermi level it is lowest (0.34) at −1.45 eV.", "The rest of the states lies in shells that aren't named, such as most elements' outer s, or in no orbital, as between the atoms. At the Fermi level it is so large that the named shells are a poor description. Most metals' empty p shells aren't projected on, so their neighbours' counts and shares take in part of that weight."]}, "run_times": {"this_property": ["Our DFT code, r²SCAN single point with density of states, 2 runs (8 atoms, 243 k-points, 1,445-point k-mesh for the density of states): 11 to 14 s each on 16 vCPUs (AMD EPYC).", "Of these, the runs added for the analysis of the shells (methods run: r²SCAN) used 3.7 vCPU-minutes.", "Of these, the runs added for the analysis of the Fermi level (methods run: r²SCAN) used 2.9 vCPU-minutes.", "A calculation may also rest on runs that weren't added for it."]}}